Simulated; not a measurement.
{"formula": "Ca2Ir2Ge", "space_group": "C2/c", "property": "electric field gradients and quadrupole couplings", "method": {"name": "r²SCAN", "program": "dft", "known_error": "These runs use's own PAW data, which differ from the ground state's."}, "notes": ["The gradients are for atoms at rest. Vzz is the tensor's principal value of largest size. A coupling is the size of eQVzz/h, for the isotope's tabulated quadrupole moment Q (Stone, IAEA, INDC(NDS)-0833, 2021).", "Spin–orbit coupling is left out, which can move the gradients at and beside Ir. In our tests it moved some heavy elements' by next to nothing, and Bi's in Bi₂Se₃ by over half."], "caution": "Some of these results are doubtful; see the notes after them.", "values": {"sites": {"Ca": {"Vzz_1e21_V_per_m2": 4.61, "asymmetry": 0.73, "isotope": "43Ca", "quadrupole_coupling_size_MHz": 4.55, "highest_NQR_line_MHz": 0.919}, "Ir": {"Vzz_1e21_V_per_m2": -25.6, "asymmetry": 0.58, "Vzz_axis": "towards a neighbouring Ir", "isotope": "191Ir", "quadrupole_coupling_size_MHz": 505, "highest_NQR_line_MHz": 266}, "Ge": {"Vzz_1e21_V_per_m2": -12.1, "asymmetry": 0.4, "isotope": "73Ge", "quadrupole_coupling_size_MHz": 57.5, "highest_NQR_line_MHz": 9.46}}}, "structure": {"cell": {"a": 9.733, "b": 5.771, "c": 7.54, "beta": 101.5}, "sites": [["Ca", "8f", 0.1459, 0.1376, 0.1415], ["Ir", "8f", 0.1369, 0.3509, 0.5104], ["Ge", "4e", 0, 0.5815, 0.25]], "relaxed_in": "r²SCAN", "starting_structure": "a calculated one from the Open Quantum Materials Database"}, "ground_state": {"method": "r²SCAN", "program": "dft", "energy_above_hull_meV_per_atom": 0, "magnetic_order": "none"}, "notes_on_the_results": {"notes": ["By Löwdin's projections in the DFT code, Ir's d orbitals hold 8.17 electrons, and dxy + dx²−y² − (dxz + dyz)/2 − dz² is +0.28, with z along the axis of Vzz. These counts move charge from anions to cations, so they compare only between sites with like neighbours, and to about 0.03 electron. A positive imbalance makes Vzz more positive, but uneven p orbitals, which aren't counted, often outweigh it.", "The gradient at Ir is less sure than the known error says.", "At Ca and Ge, a coarser mesh of k-points may change the gradient by up to a quarter, or by 0.04 × 10²¹ V/m² where it is small."]}, "run_times": {"this_property": ["r²SCAN single point with electric field gradients (10 atoms, 2,025 k-points): 1.8 min on 16 vCPUs (Intel Xeon).", "r²SCAN single point with electric field gradients on a coarser k-mesh as a check (10 atoms, 968 k-points): 3.1 min on 4 vCPUs (Intel Xeon).", "r²SCAN single point (10 atoms, 450 k-points): 14 s on 16 vCPUs (AMD EPYC).", "Together these used 45 vCPU-minutes."]}}